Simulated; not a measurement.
{"material": "amorphous In₈₆Sn₁₄ oxide", "family": "amorphous oxide semiconductors", "design": {"base": "In", "second": "Sn", "second_percent": 14, "third": null, "third_percent": 0, "fourth": null, "fourth_percent": 0}, "nominal_atomic_percent": {"In": 33.46, "O": 61.09, "Sn": 5.45}, "method": "One cell of this glass, which learned potentials quenched from the melt and DFT then relaxed. One cell's values scatter about the glass's. Springs kept the hot anions from pairing. So fast a quench leaves more disorder than a real glass has, and the composition may really crystallise or unmix. VASP then calculated the cells in r²SCAN+rVV10 at one k-point, without spin. A cell counts as relaxed if no force is over 0.15 eV/Å. A learned potential proposes how the ions follow a strain or a field, and directions in which it slides are pinned. That can leave one cell's modulus a fifth too high. The moduli are Voigt's averages, an upper bound. Neighbours are counted within 1.32 times the cation's usual distance to its three nearest anions, and their means are over the cations. The mean bond length averages each kind of bond's median. The formation energy is from the elements' crystals and molecules, whose runs had their own cutoff and k-meshes, with no correction. The electrons' responses are plain r²SCAN's. ε∞ is from our DFT code, by perturbation theory on a 3×3×3 mesh, with the cells as VASP had relaxed them. The ions' part of κ is VASP's, with Born charges from a finite field at one k-point. The spectrum is VASP's, of independent electrons on a 3×3×3 mesh, with the empty bands raised by HSE06's shift. Tauc's line is fitted where α is 30,000 to 200,000 per cm, and no gap is given where it ends well below the cells' lowest transitions. The index is at 633 nm, from our DFT code's ε∞, with that spectrum's dispersion.", "check_against_measurements": {"summary": "Against measurements on dense films and bulk glasses of oxides and oxynitrides, this method's mean error, and its root-mean-square error in a change, were: density 1% low and 5% (45 cases); Young's modulus 18% low and 21% (29 cases); index 1% high and 3% (34 cases); dielectric constant κ 3% low and 37% (76 cases); Tauc gap 13% low and 23% (31 cases, and 1 with no value). Over amorphous materials of all sorts, they were 1% high and 2% for 50 bond lengths, and 1% high and 13% for 53 coordination numbers. No formation energy or thermal conductivity was compared. Those cases had ε∞ from VASP's finite field at one k-point, so the index and κ with our DFT code's ε∞ haven't been compared with measurements.", "properties": {"density": {"bar": "met", "least_change_taken_as_resolved": "12%"}, "Young's modulus": {"bar": "missed, with an error in a change of 21% (23% among films), against a bar of 11% and 64% for predicting no change", "least_change_taken_as_resolved": "26%"}, "refractive index": {"bar": "missed, with an error in a change of 4.1% among films, against a bar of 3.5% and 19% for predicting no change", "least_change_taken_as_resolved": "7%"}, "dielectric constant κ": {"bar": "missed, with an error in a change of 37% (45% among films), against a bar of 15% and 90% for predicting no change", "least_change_taken_as_resolved": "57%"}, "mean bond length": {"bar": "missed, with an error in a change of 2.7% among films, against a bar of 2% and 22% for predicting no change", "least_change_taken_as_resolved": "4%"}, "mean coordination number": {"bar": "missed, with an error in a change of 13% (15% among films), against a bar of 10% and 69% for predicting no change", "least_change_taken_as_resolved": "17%"}}}, "atoms_in_the_cell": {"In": 34, "O": 61, "Sn": 5}, "density_g_per_cm3": 6.802, "youngs_modulus_gpa": 103.148, "mean_coordination": 5.667, "mean_bond_length_angstrom": 2.146, "formation_energy_ev_per_atom": -1.766, "static_dielectric_constant": 17.858, "refractive_index": 2.232, "bulk_modulus_gpa": 111.753, "shear_modulus_gpa": 38.312, "electronic_dielectric_constant": 4.559, "hse06_gap_between_levels_at_gamma_ev": 1.972, "failures": [], "structure_from_the_learned_potential": {"cubic_cell_side_angstrom": 11.034, "positions_angstrom": {"In": [[2.006, 8.348, 7.923], [7.175, 8.123, 5.611], [5.301, 10.326, 3.222], [0.088, 7.105, 10.813], [4.097, 3.854, 3.498], [9.842, 4.323, 1.196], [3.665, 1.872, 9.64], [0.056, 3.229, 4.267], [1.015, 10.581, 10.17], [3.874, 7.643, 5.433], [2.52, 3.168, 6.426], [2.542, 0.415, 4.484], [6.361, 10.789, 10.063], [1.226, 1.547, 1.435], [9.154, 10.475, 1.686], [9.28, 1.263, 10.035], [9.801, 7.609, 3.27], [3.845, 8.875, 10.684], [9.595, 8.836, 8.35], [5.528, 5.163, 0.034], [2.703, 4.654, 0.593], [6.41, 2.318, 0.986], [0.456, 3.574, 9.415], [0.317, 5.874, 6.779], [0.293, 0.621, 7.221], [1.445, 6.161, 3.717], [7.494, 5.135, 3.193], [3.523, 5.547, 8.182], [1.682, 9.012, 2.179], [10.014, 10.406, 4.693], [8.215, 4.742, 9.289], [4.724, 7.205, 2.526], [5.998, 5.021, 5.959], [6.093, 7.935, 8.545]], "O": [[11.019, 7.019, 4.977], [0.278, 1.408, 9.125], [0.173, 7.235, 8.458], [2.294, 4.617, 2.623], [1.721, 4.328, 7.99], [0.878, 10.859, 5.406], [8.709, 8.861, 4.527], [5.14, 1.167, 10.902], [0.529, 7.163, 1.984], [1.6, 8.723, 0.038], [9.141, 5.943, 10.932], [2.626, 2.495, 4.429], [7.401, 6.181, 4.934], [3.926, 6.469, 0.718], [10.787, 9.61, 2.864], [1.192, 4.617, 5.26], [7.704, 1.685, 5.774], [2.992, 10.887, 10.169], [10.871, 2.385, 6.191], [10.711, 0.367, 0.506], [4.751, 3.694, 1.514], [2.386, 6.703, 6.666], [9.466, 5.611, 2.748], [3.227, 9.404, 6.536], [4.234, 9.198, 1.729], [10.004, 4.549, 7.903], [2.239, 0.081, 2.457], [6.27, 1.031, 2.79], [6.317, 8.747, 10.706], [7.95, 3.283, 2.144], [6.429, 9.968, 6.469], [3.942, 4.253, 9.833], [9.492, 10.549, 6.747], [4.493, 5.839, 4.203], [7.972, 7.846, 7.587], [6.173, 3.621, 4.213], [2.05, 2.636, 10.919], [8.695, 1.919, 8.144], [2.733, 7.856, 3.623], [4.486, 0.219, 4.982], [5.863, 0.988, 8.091], [8.219, 10.521, 9.044], [3.455, 7.426, 9.161], [9.542, 8.524, 10.464], [3.048, 1.339, 7.546], [5.33, 6.946, 6.849], [9.016, 3.61, 4.649], [11.011, 2.902, 2.282], [6.777, 6.359, 9.774], [4.926, 9.661, 8.808], [9.676, 3.282, 10.446], [8.332, 8.566, 1.887], [4.263, 4.225, 6.739], [9.11, 0.751, 3.393], [6.595, 6.332, 1.631], [6.897, 3.706, 10.526], [7.401, 4.328, 7.353], [0.557, 9.823, 8.305], [5.516, 8.469, 4.15], [0.759, 5.11, 10.913], [7.869, 0.648, 0.44]], "Sn": [[8.942, 3.238, 6.655], [4.578, 10.825, 7.058], [7.663, 2.113, 3.836], [7.832, 7.505, 0.274], [7.661, 0.356, 7.266]]}}, "structure_relaxed_by_dft": {"cubic_cell_side_angstrom": 11.014, "positions_angstrom": {"In": [[2.013, 8.334, 7.917], [7.152, 8.103, 5.606], [5.309, 10.3, 3.219], [0.088, 7.094, 10.785], [4.081, 3.84, 3.499], [9.831, 4.325, 1.191], [3.661, 1.868, 9.616], [0.05, 3.208, 4.25], [1.009, 10.56, 10.164], [3.861, 7.623, 5.418], [2.477, 3.157, 6.398], [2.543, 0.394, 4.474], [6.345, 10.767, 10.054], [1.241, 1.552, 1.44], [9.136, 10.466, 1.692], [9.267, 1.263, 10.028], [9.768, 7.6, 3.271], [3.841, 8.858, 10.674], [9.583, 8.825, 8.328], [5.521, 5.151, 0.034], [2.695, 4.65, 0.591], [6.404, 2.311, 0.988], [0.46, 3.562, 9.401], [0.313, 5.873, 6.766], [0.344, 0.616, 7.212], [1.424, 6.152, 3.705], [7.48, 5.126, 3.183], [3.522, 5.523, 8.161], [1.668, 8.993, 2.175], [9.988, 10.39, 4.699], [8.202, 4.726, 9.267], [4.715, 7.189, 2.518], [5.982, 4.991, 5.944], [6.064, 7.909, 8.528]], "O": [[10.984, 7.035, 4.982], [0.275, 1.402, 9.114], [0.171, 7.219, 8.454], [2.297, 4.616, 2.617], [1.718, 4.322, 7.976], [0.88, 10.822, 5.392], [8.666, 8.864, 4.514], [5.122, 1.167, 10.891], [0.516, 7.147, 1.971], [1.607, 8.698, 0.03], [9.125, 5.94, 10.911], [2.587, 2.475, 4.397], [7.385, 6.167, 4.924], [3.915, 6.466, 0.708], [10.762, 9.594, 2.865], [1.172, 4.616, 5.24], [7.716, 1.674, 5.765], [2.99, 10.864, 10.138], [10.877, 2.381, 6.188], [10.696, 0.372, 0.524], [4.75, 3.686, 1.519], [2.379, 6.688, 6.654], [9.462, 5.594, 2.761], [3.223, 9.387, 6.513], [4.232, 9.187, 1.734], [9.989, 4.552, 7.885], [2.234, 0.069, 2.446], [6.283, 1.016, 2.788], [6.281, 8.732, 10.707], [7.947, 3.279, 2.136], [6.418, 9.964, 6.447], [3.945, 4.235, 9.809], [9.489, 10.534, 6.755], [4.486, 5.821, 4.194], [7.953, 7.833, 7.582], [6.157, 3.598, 4.209], [2.05, 2.634, 10.894], [8.667, 1.93, 8.146], [2.718, 7.843, 3.618], [4.491, 0.23, 4.965], [5.841, 1.016, 8.07], [8.198, 10.498, 9.035], [3.483, 7.412, 9.132], [9.527, 8.528, 10.444], [2.999, 1.319, 7.516], [5.316, 6.914, 6.832], [9.004, 3.613, 4.649], [10.996, 2.903, 2.265], [6.764, 6.346, 9.752], [4.921, 9.652, 8.779], [9.657, 3.28, 10.427], [8.308, 8.554, 1.882], [4.236, 4.192, 6.705], [9.118, 0.773, 3.394], [6.584, 6.321, 1.624], [6.885, 3.691, 10.499], [7.386, 4.315, 7.334], [0.567, 9.801, 8.294], [5.507, 8.452, 4.146], [0.759, 5.103, 10.889], [7.851, 0.644, 0.445]], "Sn": [[8.941, 3.234, 6.648], [4.568, 10.813, 7.038], [7.655, 2.117, 3.832], [7.814, 7.499, 0.267], [7.649, 0.361, 7.26]]}}, "run_times": ["melt and quench on the learned potential PET-MAD-S 1.6, 3 runs (103 atoms): 3,756 to 5,622 s each on 16 vCPUs (AMD EPYC, Intel Xeon).", "r²SCAN response to a field in our DFT code, 4 runs (100 to 103 atoms): 30 to 36 s each on one H100."]}